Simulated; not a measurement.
{"formula": "HfMnRh2", "space_group": "P4/mmm", "property": "magnetic moments under pressure", "method": {"name": "r²SCAN, from cells of slightly less and more volume with the shape and atoms relaxed, at 0 K", "program": "dft", "known_error": "In our tests of r²SCAN on three strongly magnetic metals, the net moment's fall with pressure was within 12% of the measured one in two of them, but three times too small in YFe₂, and in 29 crystals whose d ln m/d ln V was 1 or more, another meta-GGA found no magnetic order in half, and typically differed by a factor of two in the rest."}, "notes": ["The values leave out spin–orbit coupling.", "The remaining notes are on the crystal's structure and ground state.", "r²SCAN can give a metal moments that are too large, or that the real one lacks, and can choose the wrong order."], "structure": {"cell": {"a": 4.306, "c": 3.359}, "sites": [["Hf", "1a", 0, 0, 0], ["Mn", "1c", 0.5, 0.5, 0], ["Rh", "2e", 0, 0.5, 0.5]], "relaxed_in": "r²SCAN", "starting_structure": "a calculated one from the Open Quantum Materials Database"}, "values": {"log_moment_slope_with_log_volume": 0.37, "hydrostatic_bulk_modulus_GPa": 188}, "ground_state": {"method": "r²SCAN", "program": "dft", "energy_above_hull_meV_per_atom": 0, "magnetic_order": "ferromagnetic"}, "notes_on_the_results": {"notes": ["With 2% less and more volume (steps of 0.02 in ln V), and the shape and atoms relaxed, in the same magnetic order, the pressure changes by +3.92 and −3.58 GPa, which is a bulk modulus of 188 GPa. Each 1% of volume changes a by 0.39% and c by 0.23%.", "The integral of the spin density's size, which is 1.32 μB per atom, changes by −0.73% when squeezed and by +0.75% when stretched, so d ln m/d ln V is 0.37. The net moment changes by −0.011 and +0.012 μB per formula unit."]}, "run_times": {"this_property": ["r²SCAN relaxation in a fixed cell, 5 runs (4 atoms, 3,380 k-points, spin-polarised, 1 step): 13 to 16 s each on 16 vCPUs (AMD EPYC), summing to 71 s."]}}